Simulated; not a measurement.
{"formula": "CsRb4P4", "space_group": "C2/m", "property": "relaxed structure and formation energy", "method": {"name": "r²SCAN+rVV10", "program": "dft", "known_error": "On compounds with a large volume per atom in our tests, it missed measured formation enthalpies by 0.06 eV per atom and volumes by 1.7% on average. Its competing phases and elements may have used any of our builds. Put on one zero, their energies agreed within 0.13 meV per atom in nine of ten, but about one magnetic run in fifty ended in another state."}, "notes": ["The hull is built from a list of measured and predicted phases of these elements, in the same method. Most of those were relaxed by a learned potential and then loosely by DFT, which in a few left the potential's cell as it was.", "A label such as Rb1 counts that element's sites, in the structure's order.", "The formation energy is relative to bcc Cs, bcc Rb and black P (measured enthalpies usually start from red P or else from white P, which lies higher).", "Our list of phases has no other structure of this formula, so none was compared.", "Its gap is called direct or indirect in the zone of the magnetic cell, which is twice as large as the crystal's primitive cell and folds its bands.", "r²SCAN+rVV10 can choose the wrong magnetic order, or give one to a crystal that really has none."], "caution": "Some of these results are doubtful; see the notes after them.", "values": {"formation_energy_eV_per_atom": -0.539, "energy_above_hull_meV_per_atom": 0, "cohesive_energy_eV_per_atom": 2.57, "band_gap_eV": 0.11, "gap_is_direct": false, "least_direct_gap_eV": 0.49, "density_g_per_cm3": 3.55, "volume_Å3_per_atom": 31.12, "magnetic_order": "antiferromagnetic", "kind_of_order_is_decided_in_this_method": true, "net_moment_μB_per_formula_unit": 0.0, "dimensions_of_bonding": 3, "is_polar": false, "nearest_neighbours_Å": {"P–P": 2.18, "Rb–P": 3.43, "Cs–Rb": 3.71}, "neighbours": {"Cs": "8 Rb (4 at 3.71, 2 at 3.94 and 2 at 4.06 Å) and 6 P (4 at 3.76 and 2 at 4.15 Å) [2 more P at 4.53 Å]", "Rb1": "8 P at 3.45 to 3.85 Å, 5 Rb at 3.54 to 3.87 Å and 1 Cs at 4.06 Å [1 more P at 4.40 Å]", "Rb2": "6 P (2 at 3.43, 1 at 3.45 and 3 at 3.55 Å), 2 Rb at 3.63 and 3.67 Å and 3 Cs (2 at 3.71 and 1 at 3.94 Å)", "P1": "2 P at 2.18 and 2.23 Å (112° apart), 7 Rb at 3.43 to 3.61 Å and 1 Cs at 4.15 Å", "P2": "1 P at 2.18 Å, 7 Rb at 3.45 to 3.85 Å and 2 Cs at 3.76 Å"}, "lowest_mixture_of_other_formulas": [{"formula": "Rb5P4", "space_group": "C2/m", "share_of_atoms": 0.8, "formation_energy_eV_per_atom": -0.521, "structure_is_by_analogy": true}, {"formula": "Cs5P4", "space_group": "C2/m", "share_of_atoms": 0.2, "formation_energy_eV_per_atom": -0.573, "structure_is_from": "Alexandria"}], "energy_above_that_mixture_meV_per_atom": -7}, "structure": {"cell": {"a": 11.239, "b": 5.605, "c": 10.584, "beta": 122.84}, "sites": [["Cs", "2a", 0, 0, 0], ["Rb", "4i", 0.1361, 0, 0.4418], ["Rb", "4i", 0.2424, 0, 0.837], ["P", "4i", 0.4082, 0, 0.3806], ["P", "4i", 0.4758, 0, 0.2225]], "relaxed_in": "r²SCAN+rVV10", "before_relaxation": {"source": "a calculated one from the Open Quantum Materials Database", "space_group": "C2/m", "cell": {"a": 11.909, "b": 5.403, "c": 10.538, "beta": 115.36}, "sites": [["Cs", "2a", 0, 0, 0], ["Rb", "4i", 0.1154, 0, 0.4099], ["Rb", "4i", 0.2436, 0, 0.8256], ["P", "4i", 0.4136, 0, 0.3973], ["P", "4i", 0.4567, 0, 0.2135]]}}, "notes_on_the_results": {"notes": ["DFT reaches this structure both by itself and after a learned potential has taken the relaxation's first steps. No distortion of lower symmetry was looked for, except any that an order of spins or orbitals brings, so the crystal may be unstable against one.", "In r²SCAN+rVV10, a gap as narrow as this crystal's is often half the real one, or less."]}, "run_times": {"relaxation_and_ground_state": ["The learned potential PET-MAD, first guess at the structure, which DFT may not use (9 atoms): 16 s on 4 vCPUs (AMD EPYC).", "r²SCAN+rVV10 single point, 3 runs (9 atoms): from 23 s (32 k-points, spin-polarised) to 24 s (144 k-points, light settings) on 4 vCPUs (Intel Xeon), summing to 70 s.", "r²SCAN+rVV10 single point, 13 runs: from 8 s (9 atoms, 144 k-points, spin-polarised, light settings) to 62 s (18 atoms, 192 k-points, spin-polarised) on 16 vCPUs (Intel Xeon), summing to 4.1 min.", "r²SCAN+rVV10 relaxation, 3 runs (9 atoms, spin-polarised): from 9 s (60 k-points, 2 steps) to 33 s (160 k-points, 7 steps) on 16 vCPUs (Intel Xeon), summing to 66 s.", "r²SCAN+rVV10 single point with band energies, 2 runs (18 atoms, 192 k-points, spin-polarised): 48 s (bands at 61 k-points) and 62 s (bands at 170 k-points) on 16 vCPUs (Intel Xeon).", "Together these used 2.0 vCPU-hours."]}}